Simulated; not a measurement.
{"formula": "AgIn4AlSe8", "space_group": "P-42m", "property": "phonon spectrum", "method": {"name": "harmonic phonons by finite displacements in r²SCAN+rVV10", "program": "The DFT code for the forces and phonopy 4.13 for the interpolation, with our own scripts for the force constants and sums", "known_error": "In our tests of r²SCAN on insulators without moments, the highest optical frequency at Γ, without any longitudinal shift, was typically 1.3% from the measured one (91 crystals) and the entropy at 298 K 1.2% (62), with nine in ten within about 6 and 4%, but one soft polar mode was 30% too low."}, "notes": ["The force constants are from frozen waves at 6 distinct wavevectors, on a superlattice that is at least 11 Å across.", "The LO–TO splitting is from Born charges and ε∞ found by perturbation theory with r²SCAN.", "The optical frequencies at Γ are without the shift of the longitudinal modes.", "The sums over the modes are given whether or not the crystal survives to each temperature, and leave out anharmonicity and thermal expansion.", "An instability between the calculated wavevectors could be missed, as could a weak one to a uniform strain.", "The Debye temperature is that of a Debye spectrum with the same mean frequency, and can lie far from the usual one, which rests on the sound waves.", "The dispersion's lines are in the reciprocal axes of the conventional cell, and run from Γ up to the wave that doubles the primitive cell. A point with * is interpolated, which is least sure for the lowest branches, and can make a real mode imaginary. At ζ = 0 the longitudinal modes have their shift for that direction.", "The remaining notes are on the crystal's structure and ground state.", "r²SCAN+rVV10 puts Cu's and Ag's filled d levels too high, so such a compound's gap is typically 0.6 to 1.1 eV too narrow, and can close."], "structure": {"cell": {"a": 5.8, "c": 11.512}, "sites": [["Ag", "1a", 0, 0, 0], ["In", "4m", 0, 0.5, 0.2527], ["Al", "1b", 0.5, 0.5, 0.5], ["Se", "4n", 0.2423, 0.2423, 0.3992], ["Se", "4n", 0.2727, 0.2727, 0.8792]], "relaxed_in": "r²SCAN+rVV10", "starting_structure": "a calculated one, made by putting other elements into a structure from the Materials Project or the Crystallography Open Database and relaxing it with the learned potential PET-OMat"}, "values": {"has_imaginary_modes": false, "highest_frequency_cm-1": 371, "optical_frequencies_at_gamma_cm-1": [33, 33, 43, 43, 45, 51, 63, 64, 72, 72, 80, 80, 86, 86, 121, 128, 139, 140, 140, 159, 161, 173, 173, 174, 188, 188, 191, 192, 211, 211, 214, 220, 220, 220, 227, 239, 314, 362, 362], "highest_longitudinal_frequency_at_gamma_cm-1": 370, "frequencies_at_zone_boundary_cm-1": {"Z": [21, 21, 29, 29, 34, 39, 41, 41, 55, 57, 59, 72, 72, 80, 80, 86, 86, 119, 134, 138, 140, 140, 160, 162, 174, 174, 174, 188, 188, 190, 191, 211, 211, 220, 220, 223, 224, 233, 238, 326, 362, 362], "M": [25, 25, 30, 36, 37, 37, 39, 44, 48, 63, 63, 64, 76, 76, 81, 88, 90, 132, 134, 134, 149, 153, 165, 165, 166, 172, 176, 180, 186, 186, 205, 211, 214, 214, 217, 218, 218, 231, 231, 306, 368, 368], "A": [26, 26, 33, 34, 41, 43, 43, 43, 48, 59, 59, 70, 76, 76, 79, 84, 90, 133, 133, 138, 142, 154, 165, 166, 166, 172, 176, 180, 183, 183, 205, 211, 216, 216, 217, 218, 219, 230, 230, 306, 367, 367], "X": [31, 39, 39, 39, 50, 50, 55, 60, 63, 66, 68, 74, 76, 76, 80, 87, 91, 123, 126, 138, 140, 142, 159, 161, 166, 166, 177, 180, 184, 202, 204, 206, 206, 208, 214, 225, 226, 234, 236, 303, 365, 371], "R": [34, 36, 40, 41, 52, 53, 55, 57, 65, 67, 70, 71, 74, 76, 80, 88, 90, 123, 126, 137, 138, 144, 159, 160, 165, 168, 177, 181, 185, 202, 204, 204, 205, 210, 213, 226, 229, 234, 234, 303, 365, 370]}, "dispersion_cm-1": {"(ζ, 0, 0)": {"ζ = 0": [0, 0, 0, 33, 34, 43, 44, 45, 51, 63, 64, 72, 74, 80, 81, 86, 87, 121, 128, 139, 140, 144, 159, 161, 173, 174, 177, 188, 191, 191, 192, 211, 212, 214, 220, 220, 227, 236, 239, 314, 362, 370], "ζ = 1/4*": [25, 26, 36, 42, 43, 44, 53, 56, 56, 59, 63, 69, 76, 78, 83, 85, 87, 124, 126, 138, 141, 143, 159, 162, 169, 170, 178, 184, 187, 195, 200, 207, 210, 211, 222, 224, 227, 230, 237, 308, 364, 370], "ζ = 1/2": [31, 39, 39, 39, 50, 50, 55, 60, 63, 66, 68, 74, 76, 76, 80, 87, 91, 123, 126, 138, 140, 142, 159, 161, 166, 166, 177, 180, 184, 202, 204, 206, 206, 208, 214, 225, 226, 234, 236, 303, 365, 371]}, "(ζ, ζ, 0)": {"ζ = 0": [0, 0, 0, 33, 34, 43, 44, 45, 51, 63, 64, 72, 74, 80, 81, 86, 87, 121, 128, 139, 140, 144, 159, 161, 173, 174, 177, 188, 191, 191, 192, 211, 212, 214, 220, 220, 227, 236, 239, 314, 362, 370], "ζ = 1/4*": [25, 36, 37, 37, 42, 48, 49, 52, 57, 67, 67, 71, 71, 77, 79, 83, 90, 124, 130, 136, 143, 145, 159, 163, 165, 172, 173, 181, 191, 193, 199, 210, 212, 214, 219, 222, 223, 229, 237, 306, 365, 370], "ζ = 1/2": [25, 25, 30, 36, 37, 37, 39, 44, 48, 63, 63, 64, 76, 76, 81, 88, 90, 132, 134, 134, 149, 153, 165, 165, 166, 172, 176, 180, 186, 186, 205, 211, 214, 214, 217, 218, 218, 231, 231, 306, 368, 368]}, "(0, 0, ζ)": {"ζ = 0": [0, 0, 0, 33, 33, 43, 43, 46, 51, 63, 64, 72, 72, 80, 80, 86, 86, 122, 128, 140, 140, 140, 159, 161, 173, 173, 174, 188, 188, 191, 192, 211, 211, 220, 220, 220, 227, 232, 239, 326, 362, 362], "ζ = 1/4*": [13, 13, 20, 32, 32, 42, 42, 45, 53, 60, 61, 72, 72, 80, 80, 86, 86, 120, 131, 139, 140, 140, 159, 162, 173, 173, 174, 188, 188, 191, 191, 211, 211, 220, 220, 221, 226, 233, 239, 326, 362, 362], "ζ = 1/2": [21, 21, 29, 29, 34, 39, 41, 41, 55, 57, 59, 72, 72, 80, 80, 86, 86, 119, 134, 138, 140, 140, 160, 162, 174, 174, 174, 188, 188, 190, 191, 211, 211, 220, 220, 223, 224, 233, 238, 326, 362, 362]}}, "density_of_states": {"bin_width_cm-1": 20, "percent_of_modes": [0, 8, 14, 11, 7, 0, 8, 6, 10, 7, 11, 9, 0, 0, 0, 2, 0, 0, 5]}, "mean_frequency_cm-1": 144, "mean_frequency_by_element_cm-1": {"Ag": 74, "In": 122, "Al": 305, "Se": 144}, "debye_temperature_of_the_mean_frequency_K": 277, "widest_gap_cm-1": 64, "branch_groups": [{"branches": 17, "range_cm-1": [0, 91], "kinetic_energy_percent": {"Se": 46, "In": 40, "Ag": 12}}, {"branches": 22, "range_cm-1": [119, 239], "kinetic_energy_percent": {"Se": 71, "In": 24}}, {"branches": 1, "range_cm-1": [303, 326], "kinetic_energy_percent": {"Al": 81, "Se": 17}}, {"branches": 2, "range_cm-1": [362, 371], "kinetic_energy_percent": {"Al": 84, "Se": 15}}], "zero_point_energy_meV_per_atom": 26.9, "vibrational_free_energy_meV_per_atom": {"50 K": 25, "100 K": 19, "200 K": -6, "298 K": -42, "600 K": -197, "1000 K": -461}, "vibrational_entropy_J_per_K_mol_atoms": {"50 K": 7.3, "100 K": 16.8, "200 K": 30.8, "298 K": 40.0, "600 K": 56.9, "1000 K": 69.6}, "isochoric_heat_capacity_J_per_K_mol_atoms": {"50 K": 10.1, "100 K": 17.3, "200 K": 22.3, "298 K": 23.7, "600 K": 24.6, "1000 K": 24.8}, "isochoric_specific_heat_at_298_K_J_per_g_K": 0.27, "mean_on_site_force_constant_N_per_m": {"Ag": 51, "In": 139, "Al": 164, "Se": 119}, "rms_displacement_along_one_axis_at_298_K_Å": {"Ag": 0.192, "In": 0.121, "Al": 0.115, "Se": 0.124}, "rms_displacement_along_one_axis_at_0_K_Å": {"Ag": 0.057, "In": 0.043, "Al": 0.054, "Se": 0.046}, "rms_displacement_by_axis_at_298_K_Å": {"Ag": {"c": 0.196, "perpendicular to c": 0.19}, "In": {"c": 0.13, "perpendicular to c": 0.116}, "Al": {"c": 0.108, "perpendicular to c": 0.118}, "Se": {"c": 0.118, "perpendicular to c": 0.127}}}, "ground_state": {"method": "r²SCAN+rVV10", "program": "dft", "energy_above_hull_meV_per_atom": 12, "magnetic_order": "none"}, "notes_on_the_results": {"notes": ["The zone's boundary is listed only where a wave doubles the cell. The softest mode there has 49% of its kinetic energy on Se, 36% on In and 13% on Ag, and moves the atoms mostly perpendicular to c. Ag moves furthest."]}, "run_times": {"this_property": ["r²SCAN+rVV10 single point (14 atoms, 128 k-points): 42 s on 4 vCPUs (AMD EPYC).", "r²SCAN+rVV10 single point, 58 runs: from 23 s (14 atoms, 128 k-points) to 59 s (28 atoms, 64 k-points) on 16 vCPUs (AMD EPYC), summing to 42 min.", "r²SCAN DFPT permittivity and Born charges with their ground state (14 atoms, 64 k-points, 216-point k-mesh for the density and further k-points of its own for the field's response): 2.0 min on 16 vCPUs (AMD EPYC).", "phonopy, phonon spectrum and thermal properties from given force constants (14 atoms): 2 s on 4 vCPUs (AMD EPYC).", "phonopy, phonon density of states from given force constants (14 atoms): 2 s on 4 vCPUs (AMD EPYC).", "phonopy, phonon dispersion from given force constants (14 atoms): 1 s on 4 vCPUs (AMD EPYC).", "Together these used 12 vCPU-hours."]}}